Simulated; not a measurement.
{"material": "amorphous Zr₈₁Co₁₉", "nominal_atomic_percent": {"Co": 19.0, "Zr": 81.0}, "how_its_cells_were_made": "The learned potential PET-OMat-S 1.0 cooled 6 melts of about 100 atoms (starting temperature 1800 to 2000 K) at 14 to 16 K/ps, with its pressure corrected to DFT's, to 45% of their starting temperature, and then to 300 K in a few ps. VASP, in r²SCAN at one k-point, with collinear spin from a ferromagnetic start, then relaxed each glass's atoms and volume at 0 K. So fast a quench leaves more disorder than a real glass has, and the composition may really crystallise or unmix.", "cell": "Number 1 of 5. One cell's values scatter about the glass's.", "atoms_in_the_cell": {"Co": 20, "Zr": 84}, "structure": {"method": "A learned potential's quench, relaxed in r²SCAN by VASP.", "cubic_cell_side_angstrom": 12.898, "positions_angstrom": {"Co": [[2.9, 0.96, 3.04], [1.47, 1.61, 6.6], [11.63, 9.19, 0.94], [3.42, 6.23, 0.95], [11.32, 5.79, 9.03], [7.89, 6.54, 6.83], [5.42, 3.51, 6.68], [3.99, 11.12, 7.41], [5.23, 0.63, 10.65], [11.54, 7.32, 5.06], [6.25, 9.78, 11.38], [8.98, 12.73, 12.19], [1.28, 1.94, 12.41], [3.6, 5.19, 9.92], [10.45, 8.75, 11.75], [5.86, 6.53, 10.53], [11.25, 12.29, 6.95], [9.63, 7.31, 0.84], [11.09, 11.07, 11.89], [4.77, 10.37, 4.33]], "Zr": [[10.79, 0.3, 9.48], [10.15, 5.49, 6.7], [8.9, 10.76, 10.49], [2.57, 6.7, 7.89], [0.53, 10.6, 12.82], [3.15, 3.45, 7.67], [11.15, 11.64, 1.95], [12.73, 8.03, 11.09], [0.97, 0.47, 1.43], [12.04, 6.7, 1.46], [0.81, 5.17, 9.65], [2.98, 2.85, 10.94], [8.88, 10.16, 0.61], [9.35, 10.8, 7.62], [7.93, 7.92, 11.42], [7.86, 10.77, 3.5], [6.09, 2.04, 12.79], [5.09, 7.94, 0.0], [11.92, 10.48, 9.41], [12.55, 7.6, 7.77], [0.24, 3.35, 1.67], [10.05, 12.35, 4.73], [8.94, 2.86, 11.78], [3.29, 0.13, 9.06], [5.81, 3.27, 9.9], [0.79, 12.31, 7.52], [7.27, 8.52, 8.29], [6.36, 11.21, 6.07], [2.73, 7.36, 11.01], [10.64, 3.35, 8.94], [10.33, 8.85, 3.11], [5.37, 0.21, 2.68], [9.35, 8.39, 5.85], [12.23, 3.35, 11.58], [11.14, 1.56, 2.83], [9.44, 3.12, 4.79], [4.62, 2.9, 4.32], [5.57, 5.8, 8.01], [2.16, 10.18, 5.52], [5.63, 1.15, 7.51], [1.5, 2.67, 4.4], [12.02, 10.06, 5.9], [0.96, 12.66, 10.85], [9.18, 5.93, 3.48], [4.89, 4.95, 12.24], [10.25, 4.04, 1.33], [0.6, 2.15, 9.0], [8.58, 0.49, 7.14], [6.53, 11.97, 12.36], [10.55, 5.93, 11.52], [7.15, 1.29, 4.81], [11.91, 4.88, 4.03], [3.42, 0.1, 5.45], [2.84, 11.19, 2.42], [1.57, 5.19, 12.57], [7.75, 0.96, 10.02], [5.25, 5.59, 2.5], [0.44, 4.66, 6.66], [0.4, 12.51, 4.37], [7.48, 7.88, 2.09], [3.34, 2.94, 1.4], [5.56, 10.22, 1.8], [0.39, 9.48, 3.08], [7.87, 5.45, 0.11], [7.32, 3.36, 2.38], [4.75, 8.6, 9.58], [7.85, 3.29, 7.59], [3.7, 8.2, 3.4], [6.88, 4.85, 5.12], [2.06, 8.34, 0.88], [10.03, 8.02, 9.07], [1.16, 7.32, 5.14], [3.56, 10.44, 11.66], [1.96, 5.47, 2.83], [11.78, 1.8, 6.3], [6.53, 8.07, 4.89], [2.04, 9.78, 8.77], [3.71, 5.63, 5.35], [4.43, 8.59, 6.59], [6.0, 11.39, 9.19], [8.42, 0.52, 1.69], [11.31, 0.75, 12.56], [8.24, 5.45, 9.58], [3.61, 0.28, 12.69]]}}, "density": {"method": "The volume that VASP's r²SCAN gave after the learned potential's quench.", "known_error": "Against 31 measured amorphous metals it was 3% high on average, and its root-mean-square error in a change was 9%.", "g_per_cm3": 6.84}}